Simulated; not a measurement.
{"formula": "BrF5", "space_group": "Cmc2_1", "property": "orbital make-up of the electronic states", "method": {"name": "r²SCAN+rVV10, with Löwdin's projections of the states", "program": "our DFT code", "known_error": "In our tests on 61 crystals, our DFT code and VASP agreed within 0.05 eV on a centre and 1 point on a share nine times in ten, but another choice of orbitals often changes a share by 10 to 60% of itself, and typically moves a centre by 0.1 eV, or by 0.3 for an early metal's d and 0.7 for a metal's p."}, "notes": ["Our DFT code projects the states on free atoms' orbitals, made orthogonal by Löwdin's method, and our own script averages over energy, so counts and shares are approximate.", "A shell's centre is the mean energy of the middle 80% of its filled states, over all its element's atoms, and its marks are the means around their 10% and 90% points. Its count includes its share of the bonds, so a formally empty shell has one too.", "What a shell has below the lowest energy that is counted, as in the 2s bands of N, O and F, is left out, so its count can be short.", "Energies are from the valence-band top, and states are counted down to −12 eV. A shell may have gaps between its marks, so its centre is a mean and needn't be a level. Weight in a distant band can pull a mark far out, and the centre too.", "The shares of the highest filled and the lowest empty state are means over any states that are degenerate with them. Those within 0.3 eV can differ, since a flatter band nearby can outweigh that state.", "The rest of the states lies in shells that aren't named, such as most elements' outer s, or in no orbital, as between the atoms.", "These states are calculated without spin–orbit coupling, which would split Br 4p.", "The remaining notes are on the crystal's structure and ground state.", "In a crystal of molecules, the gap in r²SCAN+rVV10 was typically 35 to 45% narrower than by G₀W₀ in our tests."], "caution": "The crystal's structure or ground state is in some doubt; see the notes after the results.", "values": {"filled_shells": {"Br 4p": {"electrons_per_atom": 2.2, "centre_eV": -6.8, "lower_mark_eV": -7.4, "upper_mark_eV": -3.1}, "F 2p": {"electrons_per_atom": 5.3, "centre_eV": -2.58, "lower_mark_eV": -6.0, "upper_mark_eV": -1.1}}, "shares_within_0.3_eV_of_the_valence_band_top_percent": {"F 2p": 78, "Br 4p": 8, "the rest": 14}, "shares_within_0.3_eV_of_the_conduction_band_bottom_percent": {"Br 4p": 46, "F 2p": 43, "the rest": 12}, "shares_of_the_highest_filled_state_percent": {"F 2p": 76, "Br 4p": 9, "the rest": 14}, "shares_of_the_lowest_empty_state_percent": {"Br 4p": 47, "F 2p": 41, "the rest": 12}}, "structure": {"cell": {"a": 6.262, "b": 7.043, "c": 7.769}, "sites": [["Br", "4a", 0, 0.1703, 0], ["F", "4a", 0, 0.0198, 0.1923], ["F", "4a", 0, 0.3517, 0.1475], ["F", "4a", 0, 0.3517, 0.8419], ["F", "8b", 0.2152, 0.3101, 0.5108]], "relaxed_in": "r²SCAN+rVV10", "starting_structure": "a calculated one from the Materials Project"}, "ground_state": {"method": "r²SCAN+rVV10", "program": "our DFT code", "energy_above_hull_meV_per_atom": 6, "magnetic_order": "none"}, "notes_on_the_results": {"notes": ["The remaining notes are on the crystal's structure and ground state.", "The crystal lies 6 meV per atom above another structure of this formula, one built by analogy with a form of NbF₅, in space group P-1."]}, "run_times": {"this_property": ["Our DFT code, r²SCAN+rVV10 single point with density of states (12 atoms, 144 k-points, 1,008-point k-mesh for the density of states): 22 s on 16 vCPUs (AMD EPYC)."]}}